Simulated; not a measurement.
{"material": "A free film of polar orthorhombic (Pca2₁) HfO2 with (011) faces, 8 layers of cations thick, in a 1×2 cell, at its crystal's own lattice, with 1 × (F⁻ added on the polarisation's positive face and O replaced by F on its negative one) in the cell", "series": ["A free film of polar orthorhombic (Pca2₁) HfO2 with (011) faces, 8 layers of cations thick, in a 1×2 cell, at its crystal's own lattice. What changes is what cancels the polarisation's bound charge.", "A free film of a compound in the phase polar orthorhombic (Pca2₁) with (011) faces, 8 layers of cations thick, in a 1×2 cell, at its crystal's own lattice, with 1 × (F⁻ added on the polarisation's positive face and O replaced by F on its negative one) in the cell. What changes is the compound.", "A free film of polar orthorhombic (Pca2₁) HfO2 with (011) faces, 8 layers of cations thick, in a 1×2 cell, at its crystal's own lattice, with n × (F⁻ added on the polarisation's positive face and O replaced by F on its negative one) in the cell. What changes is the number n."], "method": "Plane-wave PAW DFT in VASP 6.6.1, with static nuclei and a 600 eV cutoff, on a neutral periodic film of Hf32O63F2 with 14 Å of vacuum and a dipole correction. It was cut from the crystal's r²SCAN+rVV10 structure (indexed on a cell of 5.225, 5.015 and 5.038 Å at 90.0°, 90.0° and 90.0°), with a face of 5.225 × 14.217 Å at 90.0°. Energies are on a 2×1 k-mesh that is shifted off Γ. Levels are on a 2×1 one with Γ, which can miss a band's edge, and so are HSE06's energies, as differences from r²SCAN+rVV10's. One-shot HSE06 is HSE06's energy and levels on r²SCAN+rVV10's orbitals, without self-consistency. There is no vibrational energy, substrate or electrode. The learned potential PET-MAD, with an electrostatic term of ours, relaxed 768 arrangements of a face on 1 cut of the crystal, with the inside held, and then 46 whole films. It also relaxed 3 starts made from the forms that like films take at another thickness or strain, in a smaller cell or in a like compound. With steps from PET-MAD, r²SCAN+rVV10 relaxed 4 structures, and this is the lowest that keeps the phase. The others ended +0.27, +0.52 and +0.53 eV from it. No larger cell was searched, and no other phase unless this film or a like one fell into it. Its cations were cut only as they can be in the face's smallest cell. Every atom was free, with no symmetry. The other functionals' values are single points on that structure and on its crystal's. By our own marks, a film keeps its phase if at most a twentieth of its middle layers' bonds break, as few are new, and as vectors they lie within 0.35 Å of the crystal's on average. A bond that moves by over 1.2 Å counts as broken.", "known_errors": ["We have no measured energy for this sort of ending.", "The crystals' ionisation energies in HSE06, one-shot or self-consistent, against 9 from photoemission on oxides and GaN: 7% off on average (our mark is 10%), and 3 are too large in size; the changes between them are 71% off (mark 50%), and 24 of 27 go the right way. This missed our marks.", "A search with twice the effort, from another seed, found a lower form, by over 0.02 J/m², in 3 of 34 films with an ending or moved ions that keep their phase. The largest gain was 0.09 J/m², or 8% of their mean surface energy.", "The records give the forms so found, but a film with no such start may have missed as much.", "In PBEsol, Quantum ESPRESSO's energies for each area differ from VASP's by 1.1% on average, in 82 of our bare films.", "On average over the 348 of our bare HfO2 films that had both, one-shot HSE06 differs from self-consistent HSE06 by 0.3% in the energy for each area, +0.05 eV (+0.6%) in the ionisation energy and +0.13 eV (+2.5%) in the gap.", "Another code, our DFT code, with its own PAW files, puts the polar, antipolar and tetragonal crystals' r²SCAN+rVV10 energies over the monoclinic's within 2.1 meV per cation of VASP's, and within 3.5%."], "doubts": ["Some of these results are doubtful; see the notes after them."], "thickness_at_the_crystal's_density_nm": 1.42, "r²SCAN+rVV10_phase": "Of the 162 bonds that its middle has as cut, it has broken 6, and it has made 4 new. As vectors they lie 0.29 Å from the crystal's. The coordination there is 6.5. So it keeps its phase.", "energies": {"about": "The film's energy over that of its crystal and the gases, for the area of its two faces, so it's their mean. The cell takes up 2 HF and gives off 1 H2O, as free molecules at 0 K.", "excess_energy_J_per_m2": {"r²SCAN+rVV10": 1.65, "r²SCAN": 1.378, "PBEsol": 1.28, "LDA": 1.502, "one-shot HSE06": 1.225, "spread_as_percent_of_the_main_value": 26}, "the_compound's_usual_phase": "monoclinic (P2₁/c)", "the_film's_energy_over_that_phase's_crystal_and_the_gases_meV_per_cation": {"r²SCAN+rVV10": 522.9, "r²SCAN": 461.1, "PBEsol": 430.7, "LDA": 483.8, "one-shot HSE06": 426.9}, "its_own_crystal's_part_of_that_meV_per_cation": {"r²SCAN+rVV10": 44.8, "r²SCAN": 61.7, "PBEsol": 60.0, "LDA": 48.6, "one-shot HSE06": 71.9}, "energy_of_the_change_from_the_bare_film_eV": {"for": "each pair of charges", "r²SCAN+rVV10": -4.69, "r²SCAN": -4.725, "PBEsol": -4.391, "LDA": -4.427, "one-shot HSE06": -4.687, "methods_agree_on_the_sign": "yes"}}, "r²SCAN+rVV10_stress": {"about": "The film's stress beyond its crystal's, as the mean of its two faces. It's positive where a face would shrink, and x is along the cell's first axis.", "excess_stress_N_per_m": {"xx": -0.96, "yy": 3.15, "xy": -1.32}}, "r²SCAN+rVV10_polarisation": {"the_crystal's_bound_charge_by_formal_charges": "1.82 e on each face of the cell (39 μC/cm²), positive on the bottom", "opposite_charge_of_the_moved_ions_e": 1, "cations'_mean_shift_against_the_anions_along_x_y_and_the_normal_A": {"in_the_crystal": [0.0, 0.204, -0.203], "in_the_film's_middle": [-0.002, 0.148, -0.12]}, "about_that_shift": "The film's is the crystal's, plus the mean change in each middle cation's offset from the centre of the 8 anions that are its nearest in the unstrained crystal.", "that_shift_in_the_middle_along_the_crystal's_as_percent_of_it": 66}, "levels_eV": {"the_top's_vacuum_over_the_bottom's": {"r²SCAN+rVV10": 0.39, "r²SCAN": 0.39, "PBEsol": 0.36, "LDA": 0.37}, "about_the_edges": "Against the vacuum beside each face. The film's own edges are its last filled and first empty levels, wherever in the film they lie. The crystal's edges are those of the bulk, placed by the mean potential at the middle layers' cations, so they leave out surface states and confinement.", "the_film's_own_edges": {"r²SCAN+rVV10": {"top": {"ionisation_energy": 7.21, "electron_affinity": 3.25}, "bottom": {"ionisation_energy": 6.82, "electron_affinity": 2.86}, "gap": 3.96}, "one-shot HSE06": {"top": {"ionisation_energy": 7.96, "electron_affinity": 2.8}, "bottom": {"ionisation_energy": 7.57, "electron_affinity": 2.41}, "gap": 5.16}}, "the_crystal's_edges": {"r²SCAN+rVV10": {"top": {"ionisation_energy": 7.67, "electron_affinity": 2.66}, "bottom": {"ionisation_energy": 7.28, "electron_affinity": 2.28}, "gap": 5.01}, "one-shot HSE06": {"top": {"ionisation_energy": 8.43, "electron_affinity": 2.15}, "bottom": {"ionisation_energy": 8.04, "electron_affinity": 1.77}, "gap": 6.27}}, "change_in_the_crystal's_ionisation_energy_from_the_bare_film_as_the_faces'_mean": {"r²SCAN+rVV10": 1.13, "one-shot HSE06": 1.12, "methods_agree_on_the_sign": "yes"}}, "r²SCAN+rVV10_structure": {"about": "Coordinations are Hoppe's effective ones, with their weighted bond lengths. An anion's charge is Bader's, with its hydrogens'. A face's anions are those down to 1.2 Å under its outer layer of cations.", "space_group_within_0.05_A": "P1", "its_cut_leaves_two_like_faces": false, "the_crystal": {"coordination": 6.8, "bond_A": 2.131, "bader_charge_e": 2.66, "anions": ["8 O on 3 cations at 2.10 Å, -1.32 e", "8 O on 4 cations at 2.17 Å, -1.34 e"]}, "layers_of_cations_from_the_top": {"coordination": [5.3, 6.5, 6.3, 6.5, 6.7, 6.4, 6.5, 5.7], "bond_A": [2.058, 2.123, 2.116, 2.118, 2.126, 2.113, 2.134, 2.089], "bader_charge_e": [2.61, 2.65, 2.66, 2.66, 2.66, 2.65, 2.64, 2.62]}, "spacings_between_them_A": [1.53, 1.938, 1.75, 1.87, 1.641, 2.115, 1.299], "their_changes_from_the_crystal's_percent": [-13.9, 9.1, -1.5, 5.2, -7.6, 19.0, -26.9], "each_face's_anions_and_any_foreign_ones_inside": {"top": ["1 F on 1 cation at 1.91 Å, -0.70 e", "2 O on 2 cations at 2.00 Å, -1.28 e", "6 O on 3 cations at 2.10 Å, -1.30 e"], "bottom": ["1 F on 1 cation at 1.91 Å, -0.70 e", "1 O on 2 cations at 1.99 Å, -1.25 e", "7 O on 3 cations at 2.12 Å, -1.31 e", "1 O on 4 cations at 2.18 Å, -1.35 e"]}, "cell_A": [[5.225, 0.0, 0.0], [0.0, 14.217, 0.0], [0.0, 0.0, 30.4]], "fractional_positions": {"F": "0.5146 0.1114 0.7698; 0.0163 0.4782 0.2302", "O": "0.4873 0.4862 0.7241; 0.2216 0.9702 0.7112; 0.6992 0.9664 0.7087; 0.2272 0.7394 0.7070; 0.7971 0.2775 0.7052; 0.2985 0.2255 0.7044; 0.7028 0.7279 0.7017; 0.1104 0.5926 0.6667; 0.7129 0.1139 0.6587; 0.1663 0.3720 0.6546; 0.2061 0.0941 0.6500; 0.1782 0.8635 0.6451; 0.6395 0.5812 0.6445; 0.6589 0.3876 0.6428; 0.6910 0.8545 0.6414; 0.3234 0.7185 0.6071; 0.3377 0.2388 0.6057; 0.8319 0.0046 0.5944; 0.8286 0.2254 0.5926; 0.2590 0.4977 0.5892; 0.8349 0.7006 0.5887; 0.3479 0.9895 0.5807; 0.7605 0.4834 0.5760; 0.1103 0.8550 0.5469; 0.1322 0.3614 0.5436; 0.2122 0.1306 0.5341; 0.6101 0.8191 0.5312; 0.2189 0.6238 0.5289; 0.7094 0.1117 0.5288; 0.6312 0.3347 0.5278; 0.7199 0.6069 0.5190; 0.3120 0.9867 0.4844; 0.3596 0.4851 0.4833; 0.8214 0.9542 0.4813; 0.2774 0.2551 0.4720; 0.2571 0.7486 0.4720; 0.8643 0.4554 0.4668; 0.7725 0.2355 0.4651; 0.7555 0.7340 0.4636; 0.1428 0.1142 0.4296; 0.1391 0.6123 0.4233; 0.6282 0.0748 0.4180; 0.2030 0.8752 0.4164; 0.7037 0.8640 0.4099; 0.2440 0.3789 0.4095; 0.6454 0.5832 0.4076; 0.7399 0.3590 0.4013; 0.8615 0.1923 0.3636; 0.3309 0.2325 0.3603; 0.3124 0.7391 0.3570; 0.8099 0.7339 0.3557; 0.8334 0.9862 0.3555; 0.3376 0.9871 0.3519; 0.2762 0.5073 0.3501; 0.7729 0.4851 0.3393; 0.1809 0.3644 0.3016; 0.6973 0.3017 0.3012; 0.2745 0.1129 0.2949; 0.8114 0.8624 0.2948; 0.2863 0.8620 0.2929; 0.7989 0.0999 0.2916; 0.8105 0.6285 0.2902; 0.2906 0.6275 0.2882", "Hf": "0.4495 0.0883 0.7089; 0.4877 0.3519 0.6995; 0.4486 0.6141 0.6983; 0.4544 0.8536 0.6955; 0.9505 0.9836 0.6590; 0.0156 0.2278 0.6552; 0.9728 0.7326 0.6521; 0.9537 0.4825 0.6346; 0.5304 0.1151 0.5938; 0.4386 0.8526 0.5876; 0.4585 0.3649 0.5851; 0.5170 0.6102 0.5795; 0.0268 0.0008 0.5373; 0.9516 0.2395 0.5289; 0.9507 0.7360 0.5250; 0.0239 0.4954 0.5244; 0.4635 0.1223 0.4737; 0.4994 0.8674 0.4677; 0.4652 0.6209 0.4656; 0.5359 0.3656 0.4625; 0.9627 0.9919 0.4217; 0.0393 0.2515 0.4154; 0.0128 0.7526 0.4143; 0.9749 0.4896 0.4023; 0.5556 0.1085 0.3452; 0.4867 0.3670 0.3448; 0.5558 0.8661 0.3448; 0.5493 0.6161 0.3406; 0.0257 0.2269 0.3068; 0.0583 0.7442 0.3034; 0.0634 0.9889 0.3034; 0.0518 0.5095 0.2909"}}, "notes_on_the_results": {"doubts": ["By formal charges, the crystal's polarisation and any moved ions leave over 11 μC/cm² on each face. So its energy and stress include those of the field and the changed polarisation throughout it, and aren't its faces' own.", "The bare film that its change counts from is only metastable, 0.36 J/m² over one that has left the phase, in r²SCAN+rVV10."]}, "run_times": ["a crystal's r²SCAN+rVV10 relaxation in VASP, with steps from PET-MAD, 6 runs (12 atoms): 264 to 519 s each on 8 vCPUs (AMD EPYC).", "a search of the faces with the learned potential PET-MAD, 5 runs (48 to 97 atoms): 299 to 774 s each on 16 vCPUs (AMD EPYC, Intel Xeon).", "a film's r²SCAN+rVV10 relaxation in VASP, with steps from PET-MAD, 4 runs (97 atoms): 1,045 to 2,784 s each on 32 vCPUs (AMD EPYC, Intel Xeon).", "relaxations with the learned potential PET-MAD, 3 runs (48 to 97 atoms): 48 to 75 s each on 8 vCPUs (AMD EPYC).", "a film's single points in VASP, in r²SCAN+rVV10, r²SCAN, PBEsol and the LDA, with Bader's charges by critic2 (97 atoms): 4,315 s on 32 vCPUs (Intel Xeon).", "a film's one-shot HSE06 single point in VASP, after one in r²SCAN+rVV10 (97 atoms): 1,277 s on 32 vCPUs (AMD EPYC).", "a crystal's single points in VASP, in r²SCAN+rVV10, r²SCAN, PBEsol and the LDA, with Bader's charges by critic2, 2 runs (12 to 24 atoms): 176 to 388 s each on 16 vCPUs (AMD EPYC).", "a crystal's one-shot HSE06 single point in VASP, after one in r²SCAN+rVV10 (24 atoms): 172 s on 16 vCPUs (AMD EPYC).", "a crystal's single points in VASP, in r²SCAN+rVV10, r²SCAN, PBEsol and the LDA, with Bader's charges by critic2, 2 runs (12 atoms): 138 to 257 s each on 8 vCPUs (AMD EPYC, Intel Xeon).", "a crystal's one-shot HSE06 single point in VASP, after one in r²SCAN+rVV10, 3 runs (12 atoms): 124 to 135 s each on 8 vCPUs (AMD EPYC, Intel Xeon).", "a crystal's r²SCAN+rVV10 relaxation in VASP, with steps from PET-MAD, 3 runs (12 to 24 atoms): 415 to 482 s each on 16 vCPUs (AMD EPYC).", "a film's r²SCAN+rVV10 relaxation in VASP, with steps from PET-MAD, 7 runs (48 atoms): 520 to 2,194 s each on 16 vCPUs (AMD EPYC, Intel Xeon).", "a film's single points in VASP, in r²SCAN+rVV10, r²SCAN, PBEsol and the LDA, with Bader's charges by critic2 (48 atoms): 600 s on 16 vCPUs (Intel Xeon).", "a film's one-shot HSE06 single point in VASP, after one in r²SCAN+rVV10 (48 atoms): 608 s on 16 vCPUs (Intel Xeon).", "a film's HSE06 single point in VASP, after one in r²SCAN+rVV10 (48 atoms): 4,595 s on 32 vCPUs (AMD EPYC).", "a crystal's HSE06 single point in VASP, after one in r²SCAN+rVV10 (12 atoms): 711 s on 32 vCPUs (AMD EPYC).", "a molecule's r²SCAN+rVV10 relaxation in VASP, and its single points in the other functionals, 2 runs (2 to 3 atoms): 457 to 496 s each on 16 vCPUs (AMD EPYC)."]}